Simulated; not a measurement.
{"formula": "C12H16B2CaO6", "space_group": "P-1", "property": "band gap", "method": {"name": "HSE06, without phonons or spin–orbit coupling, but for the values that name the coupling", "program": "dft", "known_error": "In our tests on crystals other than halides to which it gave 4 to 6 eV, HSE06 missed 14 measured band gaps by 0.4 eV on average, nearly always too narrow, and 28 edges of absorption by as much, either way."}, "notes": ["Coordinates of k are in the reciprocal axes of the conventional cell."], "caution": "The crystal's structure or ground state is in some doubt; see the notes after the results.", "structure": {"cell": {"a": 5.617, "b": 7.913, "c": 15.107, "alpha": 95.67, "beta": 93.29, "gamma": 91.17}, "sites": [["Ca", "2i", 0.0173, 0.2462, 0.4999], ["H", "2i", 0.021, 0.2517, 1.0005], ["H", "2i", 0.0711, 0.4958, 0.3471], ["H", "2i", 0.0818, 0.7624, 0.7409], ["H", "2i", 0.2265, 0.2396, 0.7318], ["H", "2i", 0.2301, 0.0013, 0.6351], ["H", "2i", 0.2123, 0.4882, 0.1183], ["H", "2i", 0.2522, 0.2034, 0.3196], ["H", "2i", 0.2006, 0.8522, 0.8959], ["H", "2i", 0.2953, 0.3418, 0.8891], ["H", "2i", 0.3245, 0.9421, 0.05], ["H", "2i", 0.3404, 0.5841, 0.2732], ["H", "2i", 0.397, 1.0414, 0.2078], ["H", "2i", 0.4699, 0.7444, 0.5869], ["H", "2i", 0.4076, 0.8044, 0.3873], ["H", "2i", 0.4464, 0.2745, 0.0305], ["H", "2i", 0.4891, 0.3773, 0.5366], ["B", "2i", 0.1373, 0.9721, 0.3555], ["B", "2i", 0.2804, 0.5296, 0.6168], ["C", "2i", 0.0095, 0.7935, 0.0694], ["C", "2i", 0.0901, 0.9109, 0.2515], ["C", "2i", 0.1037, 0.198, 0.7789], ["C", "2i", 0.1443, 0.2566, 0.8684], ["C", "2i", 0.2036, 0.9013, 0.0978], ["C", "2i", 0.2429, 0.9582, 0.1877], ["C", "2i", 0.2359, 0.7045, 0.7709], ["C", "2i", 0.3024, 0.756, 0.8597], ["C", "2i", 0.3608, 0.5823, 0.72], ["C", "2i", 0.3676, 0.4327, 0.1489], ["C", "2i", 0.4386, 0.4843, 0.2376], ["C", "2i", 0.4989, 0.3134, 0.0998], ["O", "2i", 0.0107, 0.5152, 0.5994], ["O", "2i", 0.0916, 0.0115, 0.5957], ["O", "2i", 0.2654, 0.143, 0.372], ["O", "2i", 0.2633, 0.8546, 0.4085], ["O", "2i", 0.3499, 0.6614, 0.5593], ["O", "2i", 0.3694, 0.3641, 0.5804]], "relaxed_in": "r²SCAN+rVV10", "starting_structure": "a measured one from the Crystallography Open Database"}, "values": {"band_gap_eV": 5.16, "gap_type": "indirect", "valence_top_at": "zone-boundary point k = (0.5, 0.5, −0.5)", "conduction_bottom_at": "Γ", "least_direct_gap_eV": 5.19, "least_direct_gap_at": "zone-boundary point k = (0, 0, 0.5)", "band_gap_with_spin_orbit_eV": 5.16}, "ground_state": {"method": "r²SCAN+rVV10", "program": "dft", "energy_above_hull_meV_per_atom": 151, "band_gap_eV": 4.4, "magnetic_order": "none"}, "notes_on_the_results": {"notes": ["Spin–orbit coupling doesn't change the gap in r²SCAN on this structure, and so is taken not to change HSE06's.", "The remaining notes are on the crystal's structure and ground state.", "The crystal's relaxation moved far from the starting structure.", "Its volume ends 7% smaller than in the measured structure from which it began. The calculation leaves out thermal and zero-point expansion."]}, "run_times": {"this_property": ["HSE06 single point with band energies (74 atoms, 8 k-points, bands at 6 k-points): 31 s on 32 vCPUs (AMD EPYC).", "r²SCAN single point, 2 runs (74 atoms): 15 s (16 k-points) and 26 s (60 k-points) on 16 vCPUs (AMD EPYC).", "r²SCAN single point with band energies, 2 runs (74 atoms, 16 k-points): 24 s (bands at 36 k-points) and 32 s (bands at 61 k-points) on 16 vCPUs (AMD EPYC).", "r²SCAN+SOC single point with band energies (74 atoms, 16 k-points, with a search for the band edges over many further k-points): 39 s on 16 vCPUs (Intel Xeon).", "Together these used 53 vCPU-minutes.", "Of these, the runs added for a study of the band edges with spin–orbit coupling (methods run: r²SCAN, r²SCAN+SOC) used 36 vCPU-minutes.", "A calculation may also rest on runs that weren't added for it."]}}